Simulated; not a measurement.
{"material": "amorphous Al₇₀Hf₃₀ oxynitride with 32% N", "nominal_atomic_percent": {"Al": 28.9, "Hf": 12.38, "N": 18.79, "O": 39.93}, "how_its_cells_were_made": "The learned potential PET-MAD-S 1.6 cooled 6 melts of about 99 atoms (starting temperature 3700 to 4400 K) at 82 to 97 K/ps, with its pressure corrected to DFT's, to 45% of their starting temperature, and then to 300 K in a few ps. VASP, in r²SCAN+rVV10 without spin, then relaxed each glass's atoms and volume at 0 K. Springs kept the hot anions from pairing. So fast a quench leaves more disorder than a real glass has, and the composition may really crystallise or unmix.", "cell": "Number 1 of 6. One cell's values scatter about the glass's.", "atoms_in_the_cell": {"Al": 28, "Hf": 12, "N": 18, "O": 39}, "structure": {"method": "A learned potential's quench, last relaxed in r²SCAN+rVV10 by our DFT code.", "cubic_cell_side_angstrom": 10.313, "positions_angstrom": {"Al": [[6.76, 7.43, 9.62], [2.67, 5.46, 8.02], [9.13, 6.72, 1.17], [3.83, 3.13, 8.07], [9.59, 2.08, 0.15], [9.84, 8.47, 7.01], [9.63, 1.06, 6.11], [1.85, 7.04, 5.36], [7.12, 5.98, 7.38], [7.19, 9.01, 7.04], [6.61, 2.89, 7.28], [0.93, 6.94, 9.63], [9.63, 4.95, 8.88], [1.84, 7.51, 2.34], [4.76, 3.99, 1.91], [7.25, 4.28, 0.06], [6.66, 1.14, 9.4], [1.53, 3.94, 5.71], [8.84, 3.74, 5.96], [3.92, 1.25, 0.33], [6.2, 4.59, 4.74], [4.2, 7.94, 8.46], [3.84, 2.0, 3.58], [8.68, 4.32, 2.82], [4.37, 8.84, 1.13], [6.04, 9.79, 3.75], [1.88, 4.83, 2.95], [3.79, 6.1, 0.44]], "Hf": [[4.75, 0.35, 6.6], [9.25, 6.5, 5.06], [1.82, 10.07, 4.87], [4.81, 7.54, 5.62], [1.87, 10.29, 8.52], [0.41, 2.35, 3.35], [1.34, 0.21, 1.45], [9.15, 9.49, 9.89], [6.64, 6.91, 2.47], [2.03, 3.56, 0.05], [9.44, 9.21, 3.37], [7.04, 1.44, 1.94]], "N": [[8.08, 4.61, 4.54], [8.64, 7.3, 3.29], [8.12, 0.97, 0.17], [2.99, 2.0, 9.22], [5.94, 9.34, 5.53], [5.47, 8.57, 2.56], [10.16, 0.64, 4.37], [3.57, 9.48, 7.7], [2.98, 9.97, 0.45], [8.0, 5.29, 1.5], [0.53, 8.57, 8.64], [2.91, 4.75, 1.44], [5.67, 7.31, 7.47], [8.24, 7.37, 6.58], [1.14, 5.01, 9.05], [0.78, 2.32, 1.24], [9.9, 9.42, 1.4], [0.37, 8.2, 5.36]], "O": [[8.68, 2.53, 2.61], [5.56, 0.66, 0.38], [5.32, 5.66, 1.33], [2.22, 3.47, 4.11], [6.58, 2.91, 9.02], [4.99, 3.69, 3.73], [8.83, 9.96, 6.85], [3.81, 2.39, 1.71], [6.3, 3.23, 1.26], [3.08, 6.54, 6.61], [9.44, 6.54, 9.66], [1.41, 9.05, 3.02], [2.69, 3.92, 6.97], [7.68, 7.82, 0.81], [1.04, 0.55, 6.75], [0.08, 2.91, 5.69], [0.25, 0.78, 9.6], [8.99, 3.62, 9.85], [2.88, 6.91, 9.24], [5.42, 1.09, 3.3], [6.31, 4.52, 6.54], [8.08, 2.23, 6.46], [6.39, 0.38, 7.84], [2.08, 6.4, 3.67], [2.14, 1.09, 3.18], [4.96, 2.38, 6.96], [6.97, 5.69, 9.18], [3.88, 4.6, 9.13], [3.48, 1.04, 5.16], [8.79, 4.83, 7.33], [0.76, 5.53, 5.7], [3.27, 7.49, 1.43], [5.09, 7.94, 10.03], [7.69, 10.23, 3.21], [5.77, 6.27, 4.37], [7.62, 8.73, 8.8], [0.67, 6.87, 1.18], [3.08, 8.45, 4.99], [0.14, 4.45, 3.05]]}}, "density": {"method": "The volume that VASP's r²SCAN+rVV10 gave after the learned potential's quench.", "known_error": "It was 4% from the measured density (root mean square) in 45 oxide glasses and dense films.", "g_per_cm3": 5.71}, "thermal_conductivity": {"method": "Calculated by the harmonic theory of Allen and Feldman, in r²SCAN+rVV10 without spin, by our plane-wave PAW DFT code. That relaxed the cell's atoms again at its volume, to 0.003 eV/Å, and found its force constants by perturbation theory, at 500 eV and Γ. They were interpolated to 4×4×4 wavevectors, with the long-ranged forces of the Born charges. A mode's diffusivity sums its couplings to the others by the heat flux, and we gave that sum's delta function a Gaussian's standard deviation of 1.5 meV, which is four spacings of the lower half of the modes. The modes have Bose–Einstein statistics, and the structure is frozen at every temperature. Anharmonicity, the long free paths of sound waves, any electrons' heat and a film's interfaces are left out.", "known_error": "It usually reads low, and it failed its check on films. For about 55 bulk oxide glasses at room temperature, it gave a median 0.8 of the measured value, and 0.65 to 1.1 for eight in ten. About a quarter of those were measured as diffusivities, which we multiplied by our own heat capacities. For 19 oxide and nitride films the median was 0.8 too, but that range was 0.5 to 1.6, and it predicted the changes between one laboratory's films no better than assuming none. In–Zn and In–Ga–Zn oxides read 0.45 to 0.75, and no oxide of Hf or Zr could be checked. Other temperatures are nearly unchecked, and the cold values can be much lower still, as Si₃N₄'s was at 100 K.", "at_300_k_w_per_m_k": 1.0, "along_x_y_and_z_at_300_k_w_per_m_k": [1.02, 0.946, 1.04], "by_temperature_w_per_m_k": {"100 K": 0.397, "150 K": 0.608, "200 K": 0.778, "250 K": 0.907, "300 K": 1.0, "400 K": 1.13, "500 K": 1.2, "600 K": 1.25}}, "dielectric_response": {"method": "Perturbation theory in r²SCAN+rVV10 by our DFT code, on a shifted 2×2×2 mesh, with the ions' part from the harmonic modes at Γ. One soft mode can dominate that part in a cell.", "known_error": "These weren't themselves checked against measurements. In 356 oxide cells both constants were a median 2% above those of a method in VASP, whose static constant erred by about 25% against measured oxides. That one was 1.6 to 1.8 times too high for five of nine films with much La or Zr, and only 0.4 to 0.6 of the four highest measured constants, those of Nb₂O₅, SrTa₂O₆, LaLuO₃ and a bismuth borate.", "electronic_dielectric_constant": 4.05, "static_dielectric_constant": 13.4, "mean_born_charges_e": {"Al": 2.85, "Hf": 4.39, "N": -2.64, "O": -2.18}}, "run_times": ["r²SCAN+rVV10 relaxation, perturbation theory with a field and Allen–Feldman sums in our DFT code (97 atoms): 432 s on 16 vCPUs (AMD EPYC)."]}